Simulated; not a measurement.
{"formula": "Tm2O2S", "space_group": "P-3m1", "property": "Seebeck coefficient against doping and temperature", "of": {"carriers": "holes"}, "method": {"name": "Boltzmann equation at a constant relaxation time, on r²SCAN's bands with spin–orbit coupling", "program": "VASP 6.6.1 and BoltzTraP2 26.3.1", "known_error": "In our only tests with gaps over 1 eV in r²SCAN, on three oxides and TiCoSb, whose gaps reach 2.2 eV, it fell short of all 14 measured coefficients, typically by a third."}, "notes": ["The bands are VASP's, with its own PAW files, since our DFT code can't give spin–orbit coupling with the PAW files that we made to hold 4f in the core. So their gap without the coupling can differ from the ground state's.", "BoltzTraP2 interpolated the bands from 132 k-points that symmetry leaves distinct, and misses further points near the edges by about 1 meV.", "Each mass is that of one parabolic band with as many holes and the same conductivity or Seebeck coefficient.", "The values without an axis are for grains of all orientations side by side.", "While one sign of carrier conducts, the coefficient depends on how the relaxation time changes with energy, and not on its length. The second set of values has scattering in proportion to the density of states, which in doped crystals missed measurements by more, nearly always falling short, and sometimes had the wrong sign.", "Doping only moves the Fermi level in the static crystal's bands, which is crude at 10²¹ per cm³. Phonon drag and polarons are left out, and whether the crystal can be so doped or so heated isn't calculated.", "The remaining notes are on the crystal's structure and ground state.", "Tm is calculated as trivalent, with its 4f electrons held in the core, so their moment and levels are left out. Its PAW file is pslibrary's, regenerated with an added f projector that was set by agreement with VASP.", "Tm's empty 4f level may really lie below the conduction band, and narrow the gap.", "The gap in r²SCAN is usually too narrow, unless a real 4f level lies inside it."], "caution": "The crystal's structure or ground state is in some doubt; see the notes after the results.", "values": {"net_doping_per_cm3": [1e+18, 1e+19, 1e+20, 1e+21], "seebeck_coefficient_microvolt_per_K": {"300 K": [563, 368, 189, 65], "600 K": [672, 475, 282, 111], "900 K": [724, 526, 330, 144]}, "seebeck_coefficient_with_scattering_by_density_of_states_microvolt_per_K": {"300 K": [483, 289, 123, 47], "600 K": [600, 403, 217, 81], "900 K": [666, 468, 275, 109]}, "seebeck_coefficient_by_axis_microvolt_per_K": {"a": {"300 K": [565, 369, 191, 66], "600 K": [674, 476, 283, 111], "900 K": [725, 527, 330, 144]}, "c": {"300 K": [540, 344, 165, 51], "600 K": [645, 447, 256, 104], "900 K": [713, 515, 321, 157]}}, "conductivity_over_relaxation_time_1e18_per_ohm_m_s": {"300 K": [0.025, 0.25, 2.4, 23], "600 K": [0.023, 0.23, 2.3, 22], "900 K": [0.022, 0.22, 2.2, 21]}, "conductivity_over_relaxation_time_by_axis_1e18_per_ohm_m_s": {"a": {"300 K": [0.035, 0.35, 3.4, 33], "600 K": [0.034, 0.34, 3.3, 32], "900 K": [0.032, 0.32, 3.2, 30]}, "c": {"300 K": [0.004, 0.039, 0.35, 2.2], "600 K": [0.003, 0.03, 0.28, 2.2], "900 K": [0.0025, 0.025, 0.25, 2.2]}}, "fermi_level_below_the_valence_band_top_eV": {"300 K": [-0.1, -0.04, 0.03, 0.18], "600 K": [-0.26, -0.14, -0.02, 0.17], "900 K": [-0.45, -0.27, -0.09, 0.14]}, "conductivity_mass_in_electron_masses": {"300 K": [1.1, 1.1, 1.2, 1.2], "600 K": [1.2, 1.2, 1.2, 1.3], "900 K": [1.3, 1.3, 1.3, 1.4]}, "seebeck_mass_in_electron_masses": {"300 K": [1.7, 1.7, 1.9, 2.2], "600 K": [2.0, 2.0, 2.0, 2.0], "900 K": [2.0, 2.0, 2.0, 1.9]}, "highest_power_factor_over_relaxation_time_1e10_W_per_m_K2_s": {"300 K": 11, "600 K": 29, "900 K": 44}, "doping_at_that_power_factor_per_cm3": {"300 K": 5e+20, "600 K": 6e+20, "900 K": 8e+20}, "seebeck_coefficient_at_that_power_factor_microvolt_per_K": {"300 K": 96, "600 K": 145, "900 K": 162}, "with_a_coefficient_of_at_least_100_microvolt_per_K": {"highest_power_factor_over_relaxation_time_1e10_W_per_m_K2_s": {"300 K": 11}, "doping_at_that_power_factor_per_cm3": {"300 K": 5e+20}, "seebeck_coefficient_at_that_power_factor_microvolt_per_K": {"300 K": 102}}, "gap_of_these_bands_eV": 3.39}, "structure": {"cell": {"a": 3.714, "c": 6.49}, "sites": [["Tm", "2d", "1/3", "2/3", 0.284], ["O", "2d", "1/3", "2/3", 0.6289], ["S", "1a", 0, 0, 0]], "relaxed_in": "r²SCAN", "starting_structure": "a measured one from the Crystallography Open Database"}, "ground_state": {"method": "r²SCAN", "program": "our DFT code", "energy_above_hull_meV_per_atom": 0, "magnetic_order_without_4f_moments": "none"}, "notes_on_the_results": {"notes": ["The bands have a gap of 3.39 eV, against a gap of 3.46 eV without spin–orbit coupling. The 4f electrons of Tm are held in the core. That leaves out their moments, which would scatter the carriers, and their levels, which may lie in the gap and trap them.", "Within 0.3 eV of their top, the valence bands have maxima at A (one valley) and at A (one valley, 0.11 eV lower). Valleys with a barrier of under 15 meV between them count as one.", "The highest power factor is sought among the dopings of 10¹⁷ to 10²¹ per cm³ that give the coefficient the carriers' own sign, and leave the Fermi level within 0.5 eV of the gap. At 300 K its coefficient is under 100 μV/K in size, so the carriers' own conduction of heat would leave a poor thermoelectric.", "The remaining notes are on the crystal's structure and ground state.", "Learned potentials relaxed some other structures of this formula and put them higher, and DFT didn't calculate them, so one may still be lower."]}, "run_times": {"this_property": ["VASP, r²SCAN single point, 2 runs (5 atoms): 21 s (75 k-points, light settings) and 40 s (288 k-points) on 4 vCPUs (AMD EPYC).", "VASP, r²SCAN single point with band energies (5 atoms, 144 k-points, bands at 164 k-points): 1.7 min on 4 vCPUs (AMD EPYC).", "VASP, r²SCAN+SOC single point with band energies, 3 runs (5 atoms, 144 k-points): from 3.8 min (bands at 3 k-points) to 14 min (bands at 96 k-points) on 4 vCPUs (AMD EPYC), summing to 24 min.", "BoltzTraP2, band interpolation and Boltzmann transport (5 atoms, 4 bands, 132 irreducible k-points): 7 s on 4 vCPUs (AMD EPYC).", "BoltzTraP2, band interpolation and search for valleys (5 atoms, 4 bands, 132 irreducible k-points): 3 s on 4 vCPUs (AMD EPYC).", "Together these used 1.8 vCPU-hours."]}}